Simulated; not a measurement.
{"formula": "Cs2K2SI2", "space_group": "I4/mmm", "property": "refractive index and optical absorption", "method": {"name": "r²SCAN+rVV10 by independent particles, moved to HSE06's gap, without excitons, local fields, phonons or spin–orbit coupling", "program": "dft", "known_error": "In our tests on 54 crystals with direct gaps over 1.2 eV, it missed the refractive index measured below the gap by 3% on average, while Abbe numbers were about a quarter too high, and absorption near the edge was often only half the measured."}, "notes": ["If p, d or f levels of I form a band edge, spin–orbit coupling mixes them, which can brighten a weak or forbidden transition, though not one that parity forbids, and can shrink the spread between polarisations.", "The onsets share the error of HSE06's gap. In our tests on 150 semiconductors to which it gave 1 to 4 eV, HSE06 missed the measured gap by 0.3 eV on average, and was up to about 1 eV too narrow in ionic ones.", "The remaining notes are on the crystal's structure and ground state.", "The gap in r²SCAN+rVV10 is typically 20 to 30% too narrow, by our tests."], "structure": {"cell": {"a": 5.869, "c": 19.491}, "sites": [["Cs", "4e", 0, 0, 0.1669], ["K", "4c", 0, 0.5, 0], ["S", "2a", 0, 0, 0], ["I", "4e", 0, 0, 0.3677]], "relaxed_in": "r²SCAN+rVV10", "starting_structure": "a calculated one from the Alexandria database"}, "values": {"refractive_index_at_long_wavelengths": 1.72, "electronic_permittivity": 2.94, "refractive_index_at_589_nm": 1.77, "refractive_index_at_589_nm_by_polarisation": {"across c": 1.75, "along c": 1.82}, "birefringence_at_long_wavelengths": 0.06, "birefringence_at_589_nm": 0.076, "abbe_number": null, "onset_of_direct_absorption_at_1_per_μm_eV": 2.75, "onset_above_band_gap_eV": 0.23, "onset_of_direct_absorption_at_10_per_μm_eV": 4.92, "direct_absorption_at_589_nm_per_μm": 0, "efficiency_of_an_ideal_solar_cell_0.5_μm_thick_by_direct_absorption_percent": 7.9}, "ground_state": {"method": "r²SCAN+rVV10", "program": "dft", "energy_above_hull_meV_per_atom": 84, "magnetic_order": "none"}, "notes_on_the_results": {"notes": ["Every transition is moved up by 0.63 eV, which makes the least direct gap 2.52 eV, as in HSE06. That is also its band gap.", "The transition across r²SCAN+rVV10's least direct gap, at Γ, is weak: its Kane energy 2|p|²/m is 0.43 eV, as a mean over polarisations (0.65 across c and 0.00 along c). That is summed over the 2 transitions within about 0.03 eV of the lowest. The first transition at that point whose mean Kane energy is 1 eV or more lies 2.12 eV higher.", "Some polarisation reaches 1 per μm at 2.66 eV, and at 2.76 eV all of them do, a spread of 0.11 eV. By axis, it is first reached at 2.66 eV across c and 2.76 eV along c.", "Up to 10 eV, the mean ε₂, smoothed by 0.1 eV, has peaks of 3.6 at 6.3 eV and 4.7 at 7.3 eV.", "The mean index rises by 0.0687 from 656 to 486 nm, for an Abbe number of 11.3, which doesn't count, since the crystal absorbs at or near those wavelengths.", "Sunlight (AM1.5G) offers 6.0 mA/cm² above the band gap of 2.52 eV, of which a film 500 nm thick on a mirror, with no reflection at its front, absorbs 3.9. With only the radiative loss of a perfect absorber with that gap, a film's efficiency would be 7.9%."]}, "run_times": {"this_property": ["HSE06 single point with band energies (7 atoms, 32 k-points, bands at 2 k-points): 16 s on 16 vCPUs (Intel Xeon).", "r²SCAN+rVV10 single point with independent-particle optics (7 atoms, 75 k-points, 93 bands, k·p interpolation between the k-points): 36 s on 4 vCPUs (Intel Xeon).", "r²SCAN+rVV10 single point with independent-particle optics (7 atoms, 75 k-points, 1 k-point for the optics, 18 empty bands): 21 s on 4 vCPUs (Intel Xeon).", "Together these used 8.1 vCPU-minutes."]}}